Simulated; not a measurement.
{"property": "cleavage", "host": "Sc", "host_structure": "hcp", "plane": "(1 1 -2 0)", "series": ["The cleavage of hcp Sc", "The cleavage of hcp crystals on (1 1 -2 0)"], "definition": "The work of separation is the energy to part the crystal at a cut, per unit area, and so is the sum of the two new faces' energies. The rigid one moves the two sides apart with no atom relaxed, and the traction is its slope with the opening. The cut is the one with the lowest relaxed work that was found in the plane's own cell, and the lowest work also counts any wider cell that was searched. Griffith's toughness is the stress intensity at which a sharp mode-I crack on this plane releases the lowest work, by anisotropic elasticity in plane strain. It is given as a range over the directions of the crack's front. It leaves out lattice trapping and plastic flow, so a ductile metal's real toughness is far higher. The z axis is the plane's normal, so a slab's upper face is (1 1 -2 0).", "method": "r²SCAN in VASP 6.6.1 (a patched build), on 20 atoms that are 16.7 Å thick, in a cell of 5.19 × 5.77 Å, with about 12.5 Å of vacuum once they're apart. The learned potential PET-MAD ranked 2 cuts of the plane's own cell, and searched the lowest for other forms, in 34 relaxations from shakes and bursts of heat. It searched 3 doubled cells likewise, for reconstructions and stepped cuts, in 257 more. r²SCAN then relaxed the starts that are listed, and every value and structure here is DFT's. No atom was added or removed, and a reconstruction of a longer period would be missed. Proposed forms in which a layer peels off, or a whole dense plane of a clean face slides onto other sites, were left out, since in a metastable crystal they begin another phase. The slab's middle, with 4 of its atoms, was held as in the crystal. The rest was relaxed on 36 k-points, and the energy is on 100 k-points, with Methfessel–Paxton smearing of 0.16 eV and, where its faces differ, a dipole correction. A relaxation had that only if the slab has a gap and its two vacuum levels differ by over 1 eV. The closed cell has the same points in the plane, and its cut was opened by lengthening its third vector, with fewer points along that as it opens, which can move the curve's tail by up to 3% of the work. All values are from plane waves to 600 eV and the PAW dataset Sc_sv_GW. Stresses were corrected for the basis's Pulay stress. The clean cells were run without spin. PBEsol, RPBE and r²SCAN+rVV10 repeated the key energies, and the traction at r²SCAN's peak, as single points on its structures, strained to their own lattices, but for r²SCAN+rVV10, which is on r²SCAN's. The other functionals had the starting moments of r²SCAN's magnetic states, and tried no others. Bader's charges aren't given, since this crystal's density seems to have maxima between its atoms, each of which critic2 gives to one neighbour by chance. Neighbours are listed out to 3.94 Å, or to 1.22 times the nearest one's distance if that is more, and gaps are those on the k-mesh. There is no spin–orbit coupling, zero-point motion or temperature.", "known_errors": "The main method missed its check against published measurements, most of them taken from abstracts or at second hand: Griffith's toughness was off by 64% (1.3 MPa√m) at the median of 12 measured planes of metallic crystals, and too low in 9, as plastic flow adds to the real one, and the order was right in 60% of the pairs whose measurements differ by over 30%. The plane of lowest toughness was one that is seen to cleave most readily in 36 of 47 crystals. In a sample of planes, a finer k-mesh or a thicker slab moved the work by under 1%, but by 3% where a face reconstructs deeply. Single points in a second code, our DFT code, on the same structures gave most works within 2%, and all within about 4%. With dispersion a slab still attracts its images: twice the vacuum raised such functionals' works by up to 0.013 J/m², which is 3% of a layered crystal's. A harder search of the wider cells was then added wherever a wider form competes, except in metallic elements, but such a plane may have a still lower one. The traction is that of the cut of the lowest rigid work, and on the learned potential another cut's peak is over 10% lower in 4% of planes.", "doubts": ["r²SCAN gives the unstrained Sc moments of up to 0.26 μB, which lower it by 31 meV an atom. It isn't a ferromagnet, so that was taken as the functional's error, and its own atoms were given no moments."], "rigid_work_of_separation_J_per_m2": {"r2SCAN": 2.79, "PBEsol": 2.85, "RPBE": 2.41, "r2SCAN+rVV10": 3.04}, "relaxed_work_of_separation_J_per_m2": {"r2SCAN": 2.7, "PBEsol": 2.76, "RPBE": 2.33, "r2SCAN+rVV10": 2.95}, "agreement_on_the_lowest_work": "The methods span 0.62 J/m², or 23% of their mean size.", "peak_traction_GPa": {"r2SCAN": 12.2, "PBEsol": 12.4, "RPBE": 10.6, "r2SCAN+rVV10": 12.6}, "agreement_on_the_traction": "The methods span 2 GPa, or 17% of their mean size.", "opening_at_the_peak_r2SCAN_ang": 0.9, "Griffith_toughness_r2SCAN_MPa_sqrt_m": [0.458, 0.463], "stiffness_along_the_normal_r2SCAN_GPa": 99, "cut": {"bonds_broken_in_the_cell": "4 Sc–Sc of 3.23 Å, 8 Sc–Sc of 3.33 Å", "outermost_atoms": "2 Sc on both faces", "gap_between_its_atomic_planes_ang": 1.67, "bonds_broken_per_nm2": 40.1, "rigid_work_per_broken_bond_r2SCAN_eV": 0.43}, "perfect_crystal_r2SCAN": {"space_group": "P6_3/mmc (194)", "conventional_cell_to_which_the_indices_refer": {"a_ang": 3.33, "c_ang": 5.185, "gamma": 120.0}, "atoms": [{"element": "Sc", "neighbours_ang": "6 Sc at 3.228, 6 Sc at 3.330"}]}, "rigid_opening_r2SCAN": {"columns": ["opening_ang", "energy_J_per_m2", "traction_GPa"], "rows": ["0 | 0.0 | 0.02", "0.15 | 0.038 | 4.86", "0.3 | 0.138 | 8.24", "0.45 | 0.278 | 10.3", "0.6 | 0.442 | 11.5", "0.8 | 0.678 | 12.1", "0.9 | 0.799 | 12.2", "1.05 | 0.98 | 12.1", "1.4 | 1.385 | 11.0", "1.9 | 1.875 | 8.44", "2.6 | 2.336 | 4.85", "3.6 | 2.644 | 1.74", "apart | 2.789 | –"]}, "starts_on_the_coarser_mesh_r2SCAN": [{"start": "the rigid cut", "work_J_per_m2": 2.7, "ended": "as the one given"}, {"start": "a shake of the best", "work_J_per_m2": 2.7}], "relaxed_slab_r2SCAN": {"work_function_eV": 3.22, "outermost_atoms_of_either_face": [{"element": "Sc", "depth_ang": 0.0, "moved_outwards_ang": -0.06, "moved_sideways_ang": 0.09, "neighbours_ang": "2 Sc at 3.175, 1 Sc at 3.242, 1 Sc at 3.316, 3 Sc at 3.334"}, {"element": "Sc", "depth_ang": 1.65, "moved_outwards_ang": -0.05, "moved_sideways_ang": 0.08, "neighbours_ang": "2 Sc at 3.156, 2 Sc at 3.175, 1 Sc at 3.259, 1 Sc at 3.288, 3 Sc at 3.322, 2 Sc at 3.330"}], "structure": {"cell_ang": [[5.185, 0.0, 0.0], [0.0, 5.768, 0.0], [0.0, 0.0, 27.5]], "atoms_ang": ["Sc -1.296 3.933 6.309", "Sc -3.889 1.835 6.309", "Sc -1.296 6.809 7.961", "Sc -3.889 4.727 7.961", "Sc -1.296 9.653 9.551", "Sc -3.889 7.651 9.551", "Sc -1.296 12.513 11.248", "Sc -3.889 10.559 11.248", "Sc -1.296 15.382 12.910", "Sc -3.889 13.459 12.910", "Sc -1.296 18.266 14.576", "Sc -3.889 16.343 14.576", "Sc -1.296 21.166 16.238", "Sc -3.889 19.211 16.238", "Sc -1.296 24.073 17.935", "Sc -3.889 22.071 17.935", "Sc -1.296 26.998 19.525", "Sc -3.889 24.915 19.525", "Sc -1.296 29.890 21.177", "Sc -3.889 27.791 21.177"]}}, "run_times": ["r²SCAN relaxation of the crystal, in VASP (2 atoms): 484 s on 16 vCPUs (AMD EPYC).", "a search of cuts and their faces on the learned potential PET-MAD (20 atoms): 90 s on 16 vCPUs (AMD EPYC).", "r²SCAN relaxation of a slab, in VASP (20 atoms): 1,995 s on 16 vCPUs (AMD EPYC).", "r²SCAN relaxation of a slab, from a shake, in VASP (20 atoms): 4,673 s on 16 vCPUs (AMD EPYC).", "r²SCAN single point of the closed cell, in VASP (20 atoms): 1,619 s on 16 vCPUs (Intel Xeon).", "r²SCAN single point of a slab, in VASP, 2 runs (20 atoms): 3,257 to 3,625 s each on 16 vCPUs (Intel Xeon).", "r²SCAN single point of a partly opened cut, in VASP, 11 runs (20 atoms): 1,773 to 5,042 s each on 16 vCPUs (AMD EPYC, Intel Xeon).", "PBEsol relaxation of the crystal, in VASP (2 atoms): 103 s on 16 vCPUs (AMD EPYC).", "PBEsol single point of the closed cell, in VASP (20 atoms): 807 s on 16 vCPUs (Intel Xeon).", "PBEsol single point of a slab, in VASP, 2 runs (20 atoms): 1,057 to 1,308 s each on 16 vCPUs (AMD EPYC, Intel Xeon).", "PBEsol single point of a partly opened cut, in VASP (20 atoms): 1,422 s on 16 vCPUs (AMD EPYC).", "RPBE relaxation of the crystal, in VASP (2 atoms): 97 s on 16 vCPUs (AMD EPYC).", "RPBE single point of the closed cell, in VASP (20 atoms): 915 s on 16 vCPUs (AMD EPYC).", "RPBE single point of a slab, in VASP, 2 runs (20 atoms): 1,458 to 1,566 s each on 16 vCPUs (AMD EPYC).", "RPBE single point of a partly opened cut, in VASP (20 atoms): 1,696 s on 16 vCPUs (Intel Xeon).", "r²SCAN+rVV10 single point of the closed cell, in VASP (20 atoms): 1,868 s on 16 vCPUs (AMD EPYC).", "r²SCAN+rVV10 single point of a slab, in VASP, 2 runs (20 atoms): 2,770 to 4,638 s each on 16 vCPUs (AMD EPYC, Intel Xeon).", "r²SCAN+rVV10 single point of a partly opened cut, in VASP (20 atoms): 2,192 s on 16 vCPUs (AMD EPYC).", "a search of faces in a wider cell on the learned potential PET-MAD, 3 runs (40 atoms): 224 to 240 s each on 16 vCPUs (AMD EPYC).", "r²SCAN phonons and stiffness of the unstrained crystal, in VASP (36 atoms): 9,029 s on 32 vCPUs (Intel Xeon)."]}